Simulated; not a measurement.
{"material": "amorphous Ta₀.₇Hf₀.₃O₂.₃₅ on monolayer MoS₂", "family": "amorphous insulators on monolayer channels", "design": {"channel": "MoS2", "host": "Ta", "guest": "Hf", "share": 0.3, "nitrogen": 0}, "what": "one cell of amorphous Ta₀.₇Hf₀.₃O₂.₃₅", "formula": "Hf9Ta20O68", "method": "Quenched from the melt with the learned potential PET-MAD, which also gave the vibrations, and relaxed with its cell in r²SCAN (our DFT code). The gap with vibrations is from one snapshot, so its difference from the gap at rest is noisy. A gap is at Γ. It passes over one filled level for every 20 anions, and up to as many empty ones that are spread over fewer than ten atoms. The optical permittivity is from r²SCAN in VASP.", "check_against_measurements": {"summary": "This method failed its check, against 20 barriers for holes by photoemission on MoS₂ and WS₂ of one or more layers. A change of insulator was 1.31 eV off (root mean square), where 0.5 was allowed and predicting no change gives 1.28. The values were 1.0 eV off, and the worst, one each of TiO₂ and ZnO, 2.5 eV. Three changes of channel on silica were 0.95 eV off, against 0.57. Six conduction edges by internal photoemission were from 0.4 eV too low to 1.4 eV too high. These figures are from before hydrogen was tethered to the anions in the melt. The channel's gap, which the barrier for electrons subtracts, is unchecked, as are the density, the permittivity and the bonds.", "properties": {}}, "caveats": ["By our own rule, a cell is partly crystallised if its cations' strongest Bragg peak is over half a perfect crystal's. Glassy ones have 0.15 to 0.4 of it, and some lie between.", "The hybrid's gaps of these glasses can miss those of real films by about 2 eV either way. Silica's is 9.9 eV against a measured 8.9 (Afanas'ev and Stesmans, 2000)."], "quench_ps": 13.8, "partly_crystallised": false, "density_g_cm3": 7.451, "optical_permittivity_zz": 3.996, "gap_ev": {"r2scan": 4.079, "hse06": 5.163, "dielectric_dependent_pbe0": 5.933, "dielectric_dependent_pbe0_with_vibrations": 5.635}, "cations": {"Hf": {"anions_around": 6.222, "median_bond_angstrom": 2.084}, "Ta": {"anions_around": 5.6, "median_bond_angstrom": 1.954}}, "largest_force_left_ev_angstrom": 0.037, "structure_from_learned_potential": {"lattice_angstrom": [[11.222, 0.0, 0.0], [0.0, 11.222, 0.0], [0.0, 0.0, 11.222]], "sites_fractional": [["O", 0.3096, 0.9099, 0.9547], ["Ta", 0.8017, 0.299, 0.6727], ["O", 0.6045, 0.428, 0.8952], ["O", 0.6693, 0.1263, 0.1863], ["Ta", 0.4115, 0.5245, 0.5511], ["O", 0.6531, 0.0276, 0.5484], ["O", 0.9063, 0.3333, 0.5464], ["Ta", 0.1998, 0.531, 0.2754], ["O", 0.5777, 0.7019, 0.2504], ["O", 0.5537, 0.7972, 0.9049], ["Ta", 0.7657, 0.7851, 0.8579], ["O", 0.3503, 0.243, 0.2891], ["O", 0.3485, 0.4917, 0.8452], ["O", 0.3492, 0.7098, 0.8367], ["O", 0.7049, 0.6221, 0.8924], ["Hf", 0.6472, 0.0135, 0.7442], ["Ta", 0.4621, 0.9932, 0.5291], ["Ta", 0.7347, 0.0651, 0.0369], ["O", 0.1008, 0.8307, 0.1058], ["Ta", 0.3175, 0.2793, 0.4443], ["O", 0.2995, 0.4007, 0.6089], ["O", 0.503, 0.2849, 0.0865], ["O", 0.1542, 0.2332, 0.4476], ["Hf", 0.9891, 0.2685, 0.4033], ["O", 0.183, 0.1909, 0.7168], ["O", 0.5332, 0.569, 0.4359], ["O", 0.7093, 0.2286, 0.9906], ["O", 0.8337, 0.4061, 0.7931], ["O", 0.0611, 0.9376, 0.7209], ["O", 0.8871, 0.0605, 0.0877], ["O", 0.6849, 0.3854, 0.5807], ["O", 0.4351, 0.8525, 0.1402], ["Hf", 0.322, 0.2263, 0.1098], ["O", 0.4571, 0.2769, 0.7393], ["O", 0.4814, 0.9839, 0.6951], ["O", 0.9382, 0.6597, 0.5174], ["O", 0.0836, 0.5386, 0.1437], ["O", 0.5147, 0.948, 0.3668], ["O", 0.8889, 0.1128, 0.4261], ["O", 0.1154, 0.84, 0.5019], ["Ta", 0.6483, 0.2954, 0.169], ["Hf", 0.5347, 0.2555, 0.8912], ["Hf", 0.5009, 0.6084, 0.8617], ["O", 0.9161, 0.6861, 0.2311], ["O", 0.1327, 0.6676, 0.6976], ["O", 0.256, 0.8931, 0.2995], ["O", 0.7813, 0.5205, 0.3814], ["O", 0.3531, 0.874, 0.521], ["Ta", 0.7707, 0.4636, 0.943], ["Ta", 0.469, 0.9218, 0.9837], ["O", 0.7435, 0.4227, 0.1044], ["O", 0.3228, 0.4688, 0.1672], ["O", 0.1182, 0.6644, 0.3503], ["O", 0.7629, 0.9682, 0.8882], ["O", 0.4757, 0.3624, 0.475], ["O", 0.3795, 0.1329, 0.5145], ["O", 0.6395, 0.9243, 0.0888], ["Ta", 0.7898, 0.986, 0.4524], ["Hf", 0.2491, 0.9407, 0.1307], ["O", 0.3507, 0.2504, 0.9325], ["O", 0.554, 0.0631, 0.9103], ["O", 0.6934, 0.8419, 0.7181], ["Hf", 0.0196, 0.186, 0.0854], ["O", 0.3107, 0.6506, 0.5211], ["O", 0.2714, 0.4446, 0.3966], ["O", 0.5595, 0.4412, 0.2474], ["O", 0.1542, 0.3223, 0.0654], ["Hf", 0.007, 0.7853, 0.6352], ["O", 0.6819, 0.1935, 0.745], ["O", 0.7418, 0.8966, 0.3176], ["O", 0.3271, 0.6564, 0.2816], ["O", 0.0349, 0.4532, 0.3592], ["O", 0.4865, 0.5963, 0.0444], ["O", 0.9093, 0.1607, 0.7045], ["Ta", 0.9344, 0.5903, 0.3719], ["O", 0.1718, 0.1034, 0.1424], ["Ta", 0.4625, 0.5716, 0.2016], ["O", 0.9591, 0.254, 0.2335], ["Ta", 0.6379, 0.4294, 0.4253], ["O", 0.8658, 0.7917, 0.0091], ["O", 0.8983, 0.7414, 0.7767], ["O", 0.1172, 0.6403, 0.9571], ["O", 0.9124, 0.5585, 0.9888], ["Ta", 0.9905, 0.7109, 0.0795], ["Ta", 0.5857, 0.8645, 0.2422], ["Ta", 0.2415, 0.7804, 0.4214], ["Ta", 0.0538, 0.0969, 0.7598], ["O", 0.8735, 0.8915, 0.5494], ["Hf", 0.2924, 0.3238, 0.774], ["O", 0.689, 0.2928, 0.3378], ["O", 0.0539, 0.1082, 0.9203], ["O", 0.1351, 0.4387, 0.8412], ["O", 0.4988, 0.5713, 0.6824], ["Ta", 0.2179, 0.6132, 0.8263], ["O", 0.3922, 0.0644, 0.0982], ["Ta", 0.0608, 0.4472, 0.9929], ["O", 0.9382, 0.334, 0.9878]]}, "structure_after_r2scan": {"lattice_angstrom": [[11.019, 0.005, -0.177], [0.005, 11.133, -0.042], [-0.177, -0.042, 11.471]], "sites_fractional": [["O", 0.3052, 0.9077, 0.9571], ["Ta", 0.7999, 0.296, 0.6718], ["O", 0.6022, 0.4254, 0.8954], ["O", 0.6744, 0.1295, 0.1824], ["Ta", 0.4084, 0.5214, 0.5542], ["O", 0.6572, 0.0317, 0.5507], ["O", 0.9098, 0.3264, 0.5529], ["Ta", 0.2011, 0.5376, 0.275], ["O", 0.5785, 0.7089, 0.2625], ["O", 0.5599, 0.7968, 0.9045], ["Ta", 0.7663, 0.7824, 0.8532], ["O", 0.3464, 0.2438, 0.2822], ["O", 0.3502, 0.4862, 0.8421], ["O", 0.3503, 0.7064, 0.8509], ["O", 0.7077, 0.6167, 0.8848], ["Hf", 0.6484, 0.0166, 0.7455], ["Ta", 0.4707, 0.9969, 0.523], ["Ta", 0.7351, 0.0636, 0.0359], ["O", 0.1048, 0.8251, 0.1079], ["Ta", 0.3142, 0.2766, 0.4346], ["O", 0.2972, 0.3935, 0.6047], ["O", 0.5029, 0.2888, 0.0871], ["O", 0.1471, 0.2345, 0.4353], ["Hf", 0.9795, 0.2755, 0.3989], ["O", 0.1695, 0.1884, 0.7143], ["O", 0.5315, 0.5692, 0.4456], ["O", 0.7117, 0.2296, 0.991], ["O", 0.8354, 0.4015, 0.7925], ["O", 0.0657, 0.9318, 0.7355], ["O", 0.8905, 0.0539, 0.0887], ["O", 0.6834, 0.3825, 0.5788], ["O", 0.4343, 0.8471, 0.1391], ["Hf", 0.3241, 0.2225, 0.1047], ["O", 0.4513, 0.2675, 0.7406], ["O", 0.481, 0.9928, 0.6866], ["O", 0.9439, 0.6676, 0.5136], ["O", 0.0775, 0.541, 0.1475], ["O", 0.5244, 0.9698, 0.3577], ["O", 0.8885, 0.1142, 0.4213], ["O", 0.1316, 0.8437, 0.5177], ["Ta", 0.6523, 0.2996, 0.1701], ["Hf", 0.5311, 0.2524, 0.8919], ["Hf", 0.5062, 0.6034, 0.8638], ["O", 0.9092, 0.6899, 0.2275], ["O", 0.1353, 0.6606, 0.7024], ["O", 0.2526, 0.8986, 0.3033], ["O", 0.7779, 0.5266, 0.3869], ["O", 0.3867, 0.8569, 0.5052], ["Ta", 0.7743, 0.4544, 0.9433], ["Ta", 0.4678, 0.9174, 0.9846], ["O", 0.7424, 0.4277, 0.1036], ["O", 0.3206, 0.4813, 0.1653], ["O", 0.117, 0.672, 0.3486], ["O", 0.764, 0.9675, 0.8892], ["O", 0.474, 0.3582, 0.4713], ["O", 0.3694, 0.1262, 0.5035], ["O", 0.6406, 0.9241, 0.0915], ["Ta", 0.7937, 0.9872, 0.4559], ["Hf", 0.2526, 0.9357, 0.1349], ["O", 0.3447, 0.2502, 0.93], ["O", 0.5524, 0.0598, 0.9104], ["O", 0.6925, 0.8438, 0.716], ["Hf", 0.0175, 0.1862, 0.0871], ["O", 0.3022, 0.6446, 0.5213], ["O", 0.2689, 0.4444, 0.392], ["O", 0.5598, 0.4479, 0.25], ["O", 0.1547, 0.3231, 0.0718], ["Hf", 0.0131, 0.7839, 0.6398], ["O", 0.6776, 0.1982, 0.7523], ["O", 0.7501, 0.8941, 0.3219], ["O", 0.3293, 0.6629, 0.2849], ["O", 0.0272, 0.4584, 0.3592], ["O", 0.4941, 0.598, 0.0455], ["O", 0.893, 0.1409, 0.694], ["Ta", 0.9315, 0.599, 0.37], ["O", 0.1729, 0.0996, 0.1353], ["Ta", 0.4656, 0.5811, 0.1989], ["O", 0.9519, 0.2551, 0.2292], ["Ta", 0.6359, 0.4314, 0.426], ["O", 0.8649, 0.7914, 0.0053], ["O", 0.9007, 0.7403, 0.774], ["O", 0.1196, 0.6331, 0.9631], ["O", 0.9114, 0.5594, 0.9877], ["Ta", 0.9871, 0.7085, 0.0824], ["Ta", 0.5906, 0.8724, 0.2443], ["Ta", 0.2454, 0.7837, 0.4235], ["Ta", 0.0432, 0.0928, 0.762], ["O", 0.8837, 0.8971, 0.5532], ["Hf", 0.2863, 0.3194, 0.7681], ["O", 0.6943, 0.2974, 0.3364], ["O", 0.0381, 0.1229, 0.9171], ["O", 0.1332, 0.4334, 0.8474], ["O", 0.4943, 0.5713, 0.6865], ["Ta", 0.2187, 0.608, 0.8329], ["O", 0.3989, 0.0617, 0.0969], ["Ta", 0.0637, 0.4486, 0.9961], ["O", 0.9327, 0.3387, 0.9903]]}, "run_times": ["r²SCAN and HSE06 on the channel in our DFT code, 2 runs (3 to 12 atoms): 8 to 30 s each on 16 vCPUs (AMD EPYC, Intel Xeon).", "melt, quench and vibrations of the glass with PET-MAD, 6 runs (97 atoms): 1,628 to 2,008 s each on 4 vCPUs (AMD EPYC).", "r²SCAN relaxation of the glass in our DFT code, 6 runs (97 atoms): 129 to 604 s each on 16 vCPUs (AMD EPYC, Intel Xeon).", "levels of the glass in our DFT code, once with HSE06 and twice with dielectric-dependent PBE0, 6 runs (97 atoms): 219 to 440 s each on 16 vCPUs (AMD EPYC, Intel Xeon).", "melt and quench of the film with PET-MAD, 16 runs (126 atoms): 765 to 1,824 s each on 4 vCPUs (AMD EPYC, Intel Xeon).", "relaxation of the sheet on the film with PET-MAD and D3, 16 runs (162 atoms): 427 to 564 s each on 4 vCPUs (AMD EPYC).", "r²SCAN+rVV10 relaxation of the stack in our DFT code, 16 runs (162 atoms): 81 to 314 s each on 16 vCPUs (AMD EPYC, Intel Xeon)."]}